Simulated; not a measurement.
{"formula": "SrAu2Al2", "space_group": "I4/mmm", "property": "plasma frequency and Fermi velocity", "method": {"name": "r²SCAN", "program": "The DFT code and BoltzTraP2 26.3.1", "known_error": "In our tests on 28 metals, its plasma frequencies missed the measured ones by 13% in the median and were mostly too high, most of all in the magnets Fe and FeSn, at 1.7 and 2.6 times the measured."}, "notes": ["BoltzTraP2 interpolated the bands from 1221 irreducible k-points. The sums over the Fermi surface are at 300 K, without spin–orbit coupling. The plasma frequency is Drude's, unscreened. All electrons are taken to have one mean free path λ, which isn't calculated. Correlations that make electrons heavier are left out."], "caution": "The crystal's structure or ground state is in some doubt; see the notes after the results.", "structure": {"cell": {"a": 4.591, "c": 10.326}, "sites": [["Sr", "2a", 0, 0, 0], ["Au", "4d", 0, 0.5, 0.25], ["Al", "4e", 0, 0, 0.3677]], "relaxed_in": "r²SCAN", "starting_structure": "a calculated one from the Open Quantum Materials Database"}, "values": {"plasma_frequency_eV": 6.19, "rms_fermi_velocity_1e5_m_per_s": 8.24, "resistivity_times_mean_free_path_1e-16_ohm_m2": 11.1, "lowest_plasma_frequency_eV": 5.87, "highest_plasma_frequency_eV": 6.35, "resistivity_times_mean_free_path_along_best_axis_1e-16_ohm_m2": 10.4, "resistivity_times_mean_free_path_along_worst_axis_1e-16_ohm_m2": 13.0}, "ground_state": {"method": "r²SCAN", "program": "dft", "energy_above_hull_meV_per_atom": 88, "magnetic_order": "none"}, "notes_on_the_results": {"notes": ["The plasma frequency is 6.35 eV in the ab plane and 5.87 along c, with a root mean square of 6.19. On their own k-mesh, these sums have 0.47 states per eV and atom at the Fermi level.", "The resistivity times λ is 10.4 × 10⁻¹⁶ Ω m² in the ab plane and 13.0 along c, with a harmonic mean of 11.1.", "The remaining notes are on the crystal's structure and ground state.", "The crystal lies 88 meV per atom above another structure of this formula, one from OQMD in space group I4/mmm too but with its atoms arranged differently.", "Another structure of this formula, one from the Materials Project in space group P4/nmm, lies 80 meV per atom below the crystal."]}, "run_times": {"this_property": ["r²SCAN single point with band energies, 5 runs (5 atoms, 400 k-points): from 6 s (bands at 84 k-points) to 26 s (bands at 320 k-points) on 4 vCPUs, summing to 83 s.", "r²SCAN single point with band energies, 2 runs (5 atoms, 400 k-points): 7 s (bands at 452 k-points) and 8 s (bands at 1,221 k-points) on 16 vCPUs (AMD EPYC).", "BoltzTraP2, band interpolation and Boltzmann transport, 4 runs (5 atoms, 4 bands): from 11 s (180 irreducible k-points) to 22 s (1,221 irreducible k-points) on 4 vCPUs (AMD EPYC), summing to 57 s.", "Together these used 13 vCPU-minutes."]}}